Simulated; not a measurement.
{"formula": "Ni2B", "space_group": "I4/mcm", "property": "electric field gradients and quadrupole couplings", "method": {"name": "r²SCAN", "program": "our DFT code", "known_error": "In our tests on 74 crystals, 83 quadrupole couplings of various elements lay typically 10% from the measured ones, and within 25% four times in five, though small ones can be far off."}, "notes": ["The gradients are for atoms at rest. Vzz is the tensor's principal value of largest size. A coupling is the size of eQVzz/h, for the isotope's tabulated quadrupole moment Q (Stone, IAEA, INDC(NDS)-0833, 2021).", "The gradient at Ni is less sure than the known error says. In our repeats of gradients over 0.3 × 10²¹ V/m² that passed our other checks, our DFT code's and VASP's sizes differed by over a quarter at 17 of 48 sites of Ni and 12 of 44 of Ir, against 4% of all others."], "caution": "Some of these results are doubtful; see the notes after them.", "structure": {"cell": {"a": 4.927, "c": 4.215}, "sites": [["Ni", "8h", 0.169, 0.669, 0], ["B", "4a", 0, 0, 0.25]], "relaxed_in": "r²SCAN", "starting_structure": "a measured one from the Crystallography Open Database"}, "values": {"sites": {"Ni": {"Vzz_1e21_V_per_m2": 3.65, "asymmetry": 0.2, "isotope": "61Ni", "quadrupole_coupling_size_MHz": 14.3, "highest_NQR_line_MHz": 7.2}, "B": {"Vzz_1e21_V_per_m2": 0.8, "asymmetry": 0.0, "Vzz_axis": "along c (towards a neighbouring B)", "isotope": "11B", "quadrupole_coupling_size_MHz": 0.785, "highest_NQR_line_MHz": 0.392}}}, "ground_state": {"method": "r²SCAN", "program": "our DFT code", "energy_above_hull_meV_per_atom": 0, "magnetic_order": "none"}, "notes_on_the_results": {"notes": ["By Löwdin's projections, B's p orbital along the axis of Vzz holds 0.80 electrons, and the two across it 1.01 each on average. These counts move charge from anions to cations, so they compare only between sites with like neighbours, and to about 0.03 electron. They can explain a change of tens of percent in a gradient, but no smaller one.", "At Ni, a coarser mesh of k-points may change the gradient by up to a quarter, or by 0.04 × 10²¹ V/m² where it is small.", "The remaining notes are on the crystal's structure and ground state.", "Learned potentials relaxed some other structures of this formula and put them higher, and DFT didn't calculate them, so one may still be lower."]}, "run_times": {"this_property": ["Our DFT code, r²SCAN single point with electric field gradients (6 atoms, 20×20×20 k-mesh): 8 s on 16 vCPUs (AMD EPYC).", "Our DFT code, r²SCAN single point with electric field gradients (6 atoms, 16×16×16 k-mesh): 31 s on 4 vCPUs (Intel Xeon).", "Our DFT code, r²SCAN single point (6 atoms, 12×12×12 k-mesh): 13 s on 4 vCPUs (AMD EPYC).", "Together these used 5.1 vCPU-minutes."]}}